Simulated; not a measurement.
{"formula": "Rb2AuGaCl6", "space_group": "P1", "property": "Bader charges", "method": {"name": "r²SCAN+rVV10, with Bader's analysis of the density", "program": "our DFT code", "known_error": "In our tests on over 100 crystals, our DFT code's and VASP's mean charges of an element differed by 0.01 e in the median, and by about 0.3 e at most, in perchlorates, where our DFT code's match a calculation with all the electrons."}, "notes": ["Sites are numbered by element in the order of the structure's list, and are given only where an element's atoms differ by 0.05 e or more.", "A Bader charge is not an oxidation state: in a salt it's usually smaller, and in an alloy it also counts how the atoms share the space.", "Our own script averages the atoms' charges, and gives any maximum of the density on a bond between two like atoms of a non-metal or metalloid to those atoms.", "The values leave out spin–orbit coupling.", "The remaining notes are on the crystal's structure and ground state.", "In our tests on compounds of Rh, Ir, Pd, Pt or Au with oxygen or a halogen, the gap in r²SCAN+rVV10 was typically 30 to 50% narrower than HSE06's, which may itself be too wide.", "With spin–orbit coupling a gap in r²SCAN+rVV10 is usually too narrow, so it needn't be nearer the real one than the gap without."], "caution": "The crystal's structure or ground state is in some doubt; see the notes after the results.", "structure": {"cell": {"a": 7.205, "b": 6.847, "c": 6.695, "alpha": 90.12, "beta": 70.39, "gamma": 75.61}, "sites": [["Rb", "1a", 0, 0, 0], ["Rb", "1a", 0.083, 0.4731, 0.4576], ["Au", "1a", 0.6768, 0.6311, 0.0752], ["Ga", "1a", 0.572, 0.2147, 0.7035], ["Cl", "1a", 0.0208, 0.4945, 0.9754], ["Cl", "1a", -0.1042, 0.0398, 0.5446], ["Cl", "1a", 0.3337, 0.7665, 0.1855], ["Cl", "1a", 0.5094, 0.2029, 1.0439], ["Cl", "1a", 0.5496, 0.5173, 0.6004], ["Cl", "1a", 0.3894, 1.0653, 0.5876]], "relaxed_in": "r²SCAN+rVV10", "starting_structure": "a calculated one from the Alexandria database"}, "values": {"mean_charges_e": {"Rb": 0.88, "Au": 0.28, "Ga": 1.64, "Cl": -0.61}, "charges_of_unlike_sites_e": {"Cl1": -0.59, "Cl2": -0.67, "Cl3": -0.56, "Cl4": -0.62, "Cl5": -0.62, "Cl6": -0.62}, "mean_basin_volumes_Å3": {"Rb": 29.0, "Au": 32.3, "Ga": 10.8, "Cl": 32.7}}, "ground_state": {"method": "r²SCAN+rVV10", "program": "our DFT code", "energy_above_hull_meV_per_atom": 48, "magnetic_order": "none"}, "notes_on_the_results": {"notes": ["The remaining notes are on the crystal's structure and ground state.", "The crystal's relaxation moved far from the starting structure."]}, "run_times": {"this_property": ["Our DFT code, r²SCAN+rVV10 single point with Bader charges (10 atoms, 150 k-points): 12 s on 16 vCPUs (AMD EPYC)."]}}